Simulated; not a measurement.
{"formula": "Ba2Cd(HPO4)2(H2PO4)2", "space_group": "P2_1/c", "property": "band gap", "method": {"name": "HSE06, without phonons or spin–orbit coupling, but for the values that name the coupling", "program": "dft"}, "values": {"band_gap_eV": 6.59, "gap_type": "direct", "valence_top_at": "Γ", "conduction_bottom_at": "Γ", "least_direct_gap_eV": 6.59, "band_gap_with_spin_orbit_eV": 6.59}, "structure": {"cell": {"a": 5.448, "b": 10.17, "c": 12.327, "beta": 100.22}, "sites": [["Ba", "4e", 0.1375, 0.154, 0.3227], ["Cd", "2a", 0, 0, 0], ["H", "4e", 0.2965, 0.5355, 0.066], ["H", "4e", 0.3807, 0.6748, 0.7563], ["H", "4e", 0.4321, 0.1814, 0.0608], ["P", "4e", 0.2372, 0.6971, 0.9472], ["P", "4e", 0.4148, 0.0093, 0.8013], ["O", "4e", 0.0737, 0.7247, 0.5106], ["O", "4e", 0.1614, 0.6967, 0.8233], ["O", "4e", 0.1758, 0.011, 0.8483], ["O", "4e", 0.2405, 0.5482, 0.9835], ["O", "4e", 0.3617, 0.0563, 0.1245], ["O", "4e", 0.3764, 0.5583, 0.1887], ["O", "4e", 0.4784, 0.1596, 0.785], ["O", "4e", 0.4798, 0.239, 0.5196]], "relaxed_in": "r²SCAN", "starting_structure": "a measured one from the Crystallography Open Database"}, "ground_state": {"method": "r²SCAN", "program": "dft", "energy_above_hull_meV_per_atom": 0, "band_gap_eV": 5.42, "magnetic_order": "none"}, "notes_on_the_results": {"notes": ["Spin–orbit coupling doesn't change the gap in r²SCAN on this structure, and so is taken not to change HSE06's."], "on_the_method": {"known_error": "In our tests on 19 crystals other than halides to which it gave over 6 eV, HSE06 missed the measured gap, mostly an edge of absorption, by 0.65 eV on average, and was usually too narrow."}}, "run_times": {"this_property": ["HSE06 single point with band energies (58 atoms, 8 k-points, bands at 4 k-points): 28 s on 32 vCPUs (AMD EPYC).", "r²SCAN+SOC single point with band energies (58 atoms, 16 k-points, with a search for the band edges over many further k-points): 50 s on 16 vCPUs (AMD EPYC).", "Together these used 28 vCPU-minutes.", "Of these, the runs added for a study of the band edges with spin–orbit coupling (methods run: r²SCAN+SOC) used 13 vCPU-minutes.", "A calculation may also rest on runs that weren't added for it."]}}